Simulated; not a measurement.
{"formula": "UFeAs", "space_group": "C2/m", "property": "orbital make-up of the electronic states", "method": {"name": "r²SCAN, with Löwdin's projections of the states", "program": "our DFT code", "known_error": "In our tests on 61 crystals, our DFT code and VASP agreed within 0.05 eV on a centre and 1 point on a share nine times in ten, but another choice of orbitals often changes a share by 10 to 60% of itself, and typically moves a centre by 0.1 eV, or by 0.3 for an early metal's d and 0.7 for a metal's p."}, "notes": ["Our DFT code projects the states on free atoms' orbitals, made orthogonal by Löwdin's method, and our own script averages over energy, so counts and shares are approximate.", "A shell's centre is the mean energy of the middle 80% of its filled states, over all its element's atoms, and its marks are the means around their 10% and 90% points. Its count includes its share of the bonds, so a formally empty shell has one too.", "Energies are from the Fermi level, and states are counted down to −12 eV, or −17 for U 6d, As 4s and As 4p. A shell may have gaps between its marks, so its centre is a mean and needn't be a level. Weight in a distant band can pull a mark far out, and the centre too.", "In reality the 5f states of U are much changed by spin–orbit coupling and by correlation, which are left out, so their figures are only a rough guide.", "Densities of states are of both spins, and are converged to about 5%, except beside narrow peaks and in dips. Those at the Fermi level are averaged over about 0.1 eV, so beside a steep edge they take in its tail.", "The rest of the states lies in shells that aren't named, such as most elements' outer s, or in no orbital, as between the atoms. Most metals' empty p shells aren't projected on, so their neighbours' counts and shares take in part of that weight.", "The d shell of U is wide enough to take in part of the neighbours' states, so its weight in the filled states and at the Fermi level can be too high.", "The remaining notes are on the crystal's structure and ground state.", "r²SCAN puts the magnetic metals Cr, Fe and Co too low in energy beside many of their compounds, so one that has been made can seem unstable, most of all where that element is among its competing phases.", "A partly filled 5f shell has several states in r²SCAN, and a calculation can end in one that is up to 0.1 eV per atom above the lowest, with another gap and another ranking of the magnetic orders. In our tests, r²SCAN's volumes for metals with moments on uranium ran from 4% too small to 7% too large.", "DFT can miss strong correlation in the 5f bands of uranium, so the real states at the Fermi level may be quite different.", "r²SCAN can give a metal moments that are too large, or that the real one lacks, and can choose the wrong order."], "caution": "The crystal's structure or ground state is in some doubt; see the notes after the results.", "values": {"filled_shells": {"U 6d": {"electrons_per_atom": 2.8, "centre_eV": null, "lower_mark_eV": null, "upper_mark_eV": -1.0}, "U 5f": {"electrons_per_atom": 3.0, "centre_eV": -1.39, "lower_mark_eV": -3.2, "upper_mark_eV": -0.4}, "Fe 3d": {"electrons_per_atom": 6.9, "centre_eV": -2.3, "lower_mark_eV": -4.2, "upper_mark_eV": -1.0}, "As 4s": {"electrons_per_atom": 1.4, "centre_eV": -11.71, "lower_mark_eV": -12.2, "upper_mark_eV": -9.3}, "As 4p": {"electrons_per_atom": 3.5, "centre_eV": -3.95, "lower_mark_eV": -5.5, "upper_mark_eV": -1.5}}, "states_at_the_fermi_level_per_eV_per_atom": 0.074, "mean_states_per_eV_per_atom_in_ranges_from_the_fermi_level": {"−1.5 to 0 eV": 1.0, "−0.3 to 0 eV": 0.26, "0 to 0.3 eV": 0.27, "0 to 1.5 eV": 1.6}, "shares_at_the_fermi_level_percent": {"U 5f": 58, "U 6d": 19, "Fe 3d": 11, "As 4p": 7, "the rest": 6}, "states_at_the_fermi_level_per_eV_per_atom_of_its_element": {"U 6d": 0.042, "U 5f": 0.13, "Fe 3d": 0.024, "As 4s": 0.0, "As 4p": 0.015}}, "structure": {"cell": {"a": 6.462, "b": 4.392, "c": 7.826, "beta": 97.65}, "sites": [["U", "2a", 0, 0, 0], ["U", "2c", 0, 0, 0.5], ["Fe", "4i", 0.2437, 0, 0.1983], ["As", "4i", 0.3802, 0, 0.7334]], "relaxed_in": "r²SCAN", "starting_structure": "a calculated one from the Alexandria database"}, "ground_state": {"method": "r²SCAN", "program": "our DFT code", "energy_above_hull_meV_per_atom": 201, "magnetic_order": "antiferromagnetic"}, "notes_on_the_results": {"notes": ["Part of U 6d lies far down, among the s bands, which pull its lower mark down to −8.9 eV, and can pull its centre too, which comes out at −3.41 eV, so neither is given as a value.", "Within 1.5 eV of the Fermi level the density of states, per eV and atom and averaged over about 0.1 eV, is highest (2.88) at +1.10 eV. Within 1.5 eV of the Fermi level it is lowest (0.065) at +0.05 eV.", "The remaining notes are on the crystal's structure and ground state.", "The ground state's moments on uranium are the spins alone, without the orbital moments that spin–orbit coupling brings. The real moments on uranium, and their order, may be quite different, and in many such metals they vanish.", "In its magnetic order, a distortion strains the crystal by up to 0.3% and shifts atoms by up to 0.01 Å, which is averaged out in the structure that is given.", "The ground state's bands, in r²SCAN, touch or overlap only slightly, and that functional can close a real gap.", "Spin–orbit coupling takes the ground state's density of states at the Fermi level from 0.07 to 0.21 per eV per atom."]}, "run_times": {"this_property": ["Our DFT code, r²SCAN single point with density of states (12 atoms, 225 k-points, 1,377-point k-mesh for the density of states, spin-polarised): 3.3 min on 16 vCPUs (Intel Xeon)."]}}